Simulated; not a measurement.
{"formula": "La2Rh2Cd", "space_group": "P4/mbm", "property": "relaxed structure and formation energy", "method": {"name": "r²SCAN", "program": "dft", "known_error": "On alloys and other crystals with few anions or none in our tests, it missed measured formation enthalpies by 0.05 eV per atom and volumes by 1.5% on average. Its competing phases and elements may have used one too. Put on one zero, their energies agreed within 0.13 meV per atom in nine of ten, but about one magnetic run in fifty ended in another state."}, "notes": ["A learned potential took the relaxation's first steps, and DFT finished it. No distortion of lower symmetry was looked for, except any that an order of spins or orbitals brings, so the crystal may be unstable against one.", "The hull is built from a list of measured and predicted phases of these elements, in the same method. Most of those were relaxed by a learned potential and then loosely by DFT, which in a few left the potential's cell as it was.", "In our tests the cohesive energies of 22 transition metals missed by 0.4 eV per atom on average, and a compound carries its elements' errors in proportion.", "The states at the Fermi level are averaged over about 0.1 eV.", "The formation energy is relative to double hcp La, fcc Rh and hcp Cd.", "Our list of phases has no other structure of this formula, so none was compared."], "values": {"formation_energy_eV_per_atom": -0.67, "energy_above_hull_meV_per_atom": 51, "cohesive_energy_eV_per_atom": 4.63, "band_gap_eV": 0.0, "states_at_fermi_level_per_eV_per_atom": 0.66, "unenhanced_sommerfeld_coefficient_mJ_per_K2_per_mol_of_atoms": 1.56, "density_g_per_cm3": 8.49, "volume_Å3_per_atom": 23.31, "magnetic_order": "none", "dimensions_of_bonding": 3, "is_polar": false, "nearest_neighbours_Å": {"La–Rh": 2.88, "Rh–Cd": 2.99}, "neighbours": {"La": "6 Rh (2 at 2.88 and 4 at 3.07 Å), 4 Cd at 3.48 Å and 1 La at 3.65 Å", "Rh": "6 La (2 at 2.88 and 4 at 3.07 Å), 2 Cd at 2.99 Å and 1 Rh at 3.03 Å", "Cd": "4 Rh at 2.99 Å and 8 La at 3.48 Å"}, "shortest_distances_of_other_pairs_Å": {"Cd–Cd": 3.9}, "lowest_mixture_of_other_formulas": [{"formula": "LaRhCd", "space_group": "Pnma", "share_of_atoms": 0.6, "formation_energy_eV_per_atom": -0.661, "structure_is_by_analogy": true}, {"formula": "LaRh", "space_group": "P6_3/mmc", "share_of_atoms": 0.4, "formation_energy_eV_per_atom": -0.812, "structure_is_from": "Alexandria"}], "energy_above_that_mixture_meV_per_atom": 51}, "structure": {"cell": {"a": 7.728, "c": 3.903}, "sites": [["La", "4g", 0.1671, 0.6671, 0], ["Rh", "4h", 0.3615, 0.8615, 0.5], ["Cd", "2b", 0, 0, 0.5]], "relaxed_in": "r²SCAN", "before_relaxation": {"source": "a calculated one from the Materials Project", "space_group": "P4/mbm", "cell": {"a": 7.766, "c": 3.875}, "sites": [["La", "4g", 0.1661, 0.6661, 0], ["Rh", "4h", 0.3601, 0.8601, 0.5], ["Cd", "2b", 0, 0, 0.5]]}}, "notes_on_the_results": {"notes": ["The relaxed crystal is itself among the listed phases, one from the Materials Project, and the Materials Project or the COD lists a sample in its space group.", "No lower state came from starting with parallel or opposed spins."]}, "run_times": {"relaxation_and_ground_state": ["The learned potential PET-MAD, first guess at the structure, which DFT may not use (10 atoms): 15 s on 4 vCPUs (Intel Xeon).", "r²SCAN single point, 9 runs (10 atoms): from 13 s (160 k-points, light settings) to 47 s (160 k-points, spin-polarised, light settings) on 4 vCPUs (AMD EPYC), summing to 3.6 min.", "r²SCAN single point, 3 runs (20 atoms, 96 k-points, spin-polarised, light settings): 11 to 14 s each on 16 vCPUs (AMD EPYC), summing to 38 s.", "r²SCAN relaxation (10 atoms, 160 k-points, 4 steps): 25 s on 4 vCPUs (AMD EPYC).", "r²SCAN single point with band energies (10 atoms, 180 k-points, bands at 118 k-points): 11 s on 16 vCPUs (AMD EPYC).", "Together these used 30 vCPU-minutes."]}}